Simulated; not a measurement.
{"formula": "KI", "space_group": "Fm-3m", "property": "Seebeck coefficient against doping and temperature", "of": {"carriers": "electrons"}, "method": {"name": "Boltzmann equation at a constant relaxation time, on r²SCAN's bands with spin–orbit coupling and without rVV10", "program": "The DFT code and BoltzTraP2 26.3.1", "known_error": "In our only tests with gaps over 1 eV in r²SCAN, on three oxides and TiCoSb, whose gaps reach 2.2 eV, it fell short of all 14 measured coefficients, typically by a third."}, "notes": ["BoltzTraP2 interpolated the bands from 38 k-points that symmetry leaves distinct, and misses further points near the edges by about 1 meV.", "Each mass is that of one parabolic band with as many electrons and the same conductivity or Seebeck coefficient.", "While one sign of carrier conducts, the coefficient depends on how the relaxation time changes with energy, and not on its length. The second set of values has scattering in proportion to the density of states, which in doped crystals missed measurements by more, nearly always falling short, and sometimes had the wrong sign.", "Doping only moves the Fermi level in the static crystal's bands, which is crude at 10²¹ per cm³. Phonon drag and polarons are left out, and whether the crystal can be so doped or so heated isn't calculated.", "The remaining notes are on the crystal's structure and ground state.", "The gap of a halide in r²SCAN+rVV10 is typically 25 to 35% too narrow, by our tests.", "With spin–orbit coupling a gap in r²SCAN+rVV10 is usually too narrow, so it needn't be nearer the real one than the gap without."], "caution": "Some of these results are doubtful; see the notes after them.", "structure": {"cell": {"a": 7.005}, "sites": [["K", "4a", 0, 0, 0], ["I", "4b", 0.5, 0.5, 0.5]], "relaxed_in": "r²SCAN+rVV10", "starting_structure": "a measured one from the Crystallography Open Database"}, "values": {"net_doping_per_cm3": [1e+18, 1e+19, 1e+20, 1e+21], "seebeck_coefficient_microvolt_per_K": {"300 K": [-354, -169, -48, null], "600 K": [-444, -250, -92, null], "900 K": [-498, -303, -130, null]}, "seebeck_coefficient_with_scattering_by_density_of_states_microvolt_per_K": {"300 K": [-304, -128, -27, null], "600 K": [-393, -203, -56, null], "900 K": [-445, -250, -83, null]}, "conductivity_over_relaxation_time_1e18_per_ohm_m_s": {"300 K": [0.082, 0.81, 7.4, null], "600 K": [0.079, 0.78, 7.3, null], "900 K": [0.076, 0.75, 7.0, null]}, "fermi_level_above_the_conduction_band_bottom_eV": {"300 K": [-0.04, 0.04, 0.22, null], "600 K": [-0.14, -0.01, 0.21, null], "900 K": [-0.25, -0.07, 0.19, null]}, "conductivity_mass_in_electron_masses": {"300 K": [0.34, 0.35, 0.38, null], "600 K": [0.36, 0.36, 0.39, null], "900 K": [0.37, 0.38, 0.4, null]}, "seebeck_mass_in_electron_masses": {"300 K": [0.34, 0.34, 0.35, null], "600 K": [0.34, 0.34, 0.35, null], "900 K": [0.35, 0.35, 0.36, null]}, "highest_power_factor_over_relaxation_time_1e10_W_per_m_K2_s": {"300 K": 2.4, "600 K": 6.5, "900 K": 13}, "doping_at_that_power_factor_per_cm3": {"300 K": 2e+19, "600 K": 5e+19, "900 K": 4e+20}, "seebeck_coefficient_at_that_power_factor_microvolt_per_K": {"300 K": -129, "600 K": -136, "900 K": -73}, "with_a_coefficient_of_at_least_100_microvolt_per_K": {"highest_power_factor_over_relaxation_time_1e10_W_per_m_K2_s": {"900 K": 12}, "doping_at_that_power_factor_per_cm3": {"900 K": 1e+20}, "seebeck_coefficient_at_that_power_factor_microvolt_per_K": {"900 K": -130}}, "gap_of_these_bands_eV": 4.36}, "ground_state": {"method": "r²SCAN+rVV10", "program": "dft", "energy_above_hull_meV_per_atom": 0, "magnetic_order": "none"}, "notes_on_the_results": {"notes": ["The bands have a gap of 4.36 eV, against a gap of 4.68 eV without spin–orbit coupling.", "Within 0.3 eV of their bottom, the conduction bands have minima at Γ (one valley).", "A null Seebeck coefficient at one doping is where the Fermi level would lie over 0.5 eV beyond the gap, which wasn't calculated.", "The highest power factor is sought among the dopings of 10¹⁷ to 10²¹ per cm³ that give the coefficient the carriers' own sign, and leave the Fermi level within 0.5 eV of the gap. At 900 K it is still rising at one of those limits. At 900 K its coefficient is under 100 μV/K in size, so the carriers' own conduction of heat would leave a poor thermoelectric.", "The remaining notes are on the crystal's structure and ground state.", "Only estimates put some other structures of this formula higher, so one may still be lower. They rest partly on a stored DFT result in the DFT code's r²SCAN, shifted by a fit to the scale of the DFT code's r²SCAN+rVV10, and partly on structures that a learned potential relaxed, and DFT didn't."]}, "run_times": {"this_property": ["r²SCAN single point, 2 runs (2 atoms): 3 s (5×5×5 k-mesh) and 5 s (432 k-points) on 4 vCPUs (AMD EPYC).", "r²SCAN single point with band energies, 2 runs (2 atoms, 5×5×5 k-mesh): 4 s (bands at 2 k-points) and 5 s (bands at 47 k-points) on 4 vCPUs (AMD EPYC).", "r²SCAN+SOC single point with band energies, 3 runs (2 atoms, 5×5×5 k-mesh): from 7 s (bands at 8 k-points) to 10 s (bands at 36 k-points) on 4 vCPUs (AMD EPYC), summing to 25 s.", "BoltzTraP2, band interpolation and Boltzmann transport (2 atoms, 4 bands, 38 irreducible k-points): 5 s on 4 vCPUs (AMD EPYC).", "BoltzTraP2, band interpolation and search for valleys (2 atoms, 4 bands, 38 irreducible k-points): 3 s on 4 vCPUs (AMD EPYC).", "Together these used 3.3 vCPU-minutes."]}}